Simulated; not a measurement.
{"formula": "Cs3Ac3PuO8", "space_group": "R-3m", "property": "effective masses", "method": {"name": "r²SCAN without spin–orbit coupling or phonons, as the bare bands' conductivity masses, averaged over each edge's carriers at 300 K", "program": "The DFT code and BoltzTraP2 26.3.1"}, "notes": ["A carrier's mass is the harmonic mean over directions.", "The distance to the next band is the least at one k-point, among the states within 0.1 eV of the edge.", "The masses are averaged over magnetic domains.", "The moments are held in their order, which a real crystal may have lost at 300 K. Another order, even of nearly the same energy, can halve or double a heavy mass.", "Values are capped at 50 mₑ. A heavier mass is only rough, and the interpolation's noise can make it far too light.", "In reality an actinide's 5f bands are much changed by spin–orbit coupling and by correlation, which are left out, so the figures for any edge that is made of them are only a rough guide.", "The remaining notes are on the crystal's structure and ground state.", "A partly filled 5f shell has several states in r²SCAN, and a calculation can end in one that is up to 0.1 eV per atom above the lowest, with another gap and another ranking of the magnetic orders.", "r²SCAN puts the filled 5f levels of plutonium too high and the empty ones too low, so the real gap may be much wider than r²SCAN's, as it was by 1.5 to 2 eV in our tests of three dioxides.", "r²SCAN can choose the wrong magnetic order, or give one to a crystal that really has none."], "caution": "Some of these results are doubtful; see the notes after them.", "structure": {"cell": {"a": 7.614, "c": 20.942}, "sites": [["Cs", "9d", 0.5, 0, 0.5], ["Ac", "9e", 0.5, 0, 0], ["Pu", "3a", 0, 0, 0], ["O", "6c", 0, 0, 0.2761], ["O", "18h", 0.1508, 0.8492, 0.0531]], "relaxed_in": "r²SCAN", "starting_structure": "a calculated one from the Alexandria database"}, "values": {"electron_mass_mₑ": 36, "electron_masses_by_direction_mₑ": {"in the ab plane": "over 50", "along c": 20}, "electron_density_of_states_mass_mₑ": 10, "effective_density_of_conduction_states_at_300_K_per_cm3": 8.1e+20, "distance_to_the_next_conduction_band_of_its_spin_eV": 0.1, "hole_mass_mₑ": 5.3, "hole_masses_by_direction_mₑ": {"in the ab plane": 3.5, "along c": "over 50"}, "hole_density_of_states_mass_mₑ": 8.7, "effective_density_of_valence_states_at_300_K_per_cm3": 6.4e+20, "distance_to_the_next_valence_band_of_its_spin_eV": 0.0}, "ground_state": {"method": "r²SCAN", "program": "dft", "energy_above_hull_meV_per_atom": 29, "magnetic_order": "antiferromagnetic"}, "notes_on_the_results": {"notes": ["Electrons: 64 mₑ in the ab plane and 19.6 along c, with a harmonic mean of 36.4. Their density-of-states mass, with all bands and valleys, is 10.2 mₑ. At the edge's own wavevector, the next band of its spin lies 0.28 eV higher. Among the states within 0.1 eV of the edge, that vertical distance falls to about 0.10 eV.", "Holes: 3.55 mₑ in the ab plane and 360 along c, with a harmonic mean of 5.29. Their density-of-states mass, with all bands and valleys, is 8.67 mₑ. At the edge's own wavevector, the next band of its spin lies 0.08 eV lower. Among the states within 0.1 eV of the edge, that vertical distance falls to zero.", "HSE06 puts a band edge in another valley, so the masses may differ from these.", "The gap of these bands, 1.31 eV, is well under HSE06's, 3.19, so their edges may be other states than the real ones, or have other shapes.", "The magnetic cell is twice as large as the crystal's primitive cell. That folds the bands, so the next band can be the same one, brought from another wavevector.", "The remaining notes are on the crystal's structure and ground state.", "The ground state's moments on plutonium are the spins alone, without the orbital moments that spin–orbit coupling brings. The real moments on plutonium, and their order, may be quite different, or they may vanish.", "In its magnetic order, a distortion shifts atoms by up to 0.01 Å, which is averaged out in the structure that is given."], "on_the_method": {"known_error": "We have no test on magnets or on bands as narrow as its electrons' and holes', whose masses depend strongly on the functional, and whose real carriers often hop as small polarons."}}, "run_times": {"this_property": ["r²SCAN single point with band energies, 4 runs (30 atoms, 64 k-points, spin-polarised): from 2.5 min (bands at 25 k-points) to 13 min (bands at 320 k-points) on 16 vCPUs (Intel Xeon), summing to 36 min.", "BoltzTraP2, band interpolation and Boltzmann transport (30 atoms, 12 bands, 135 irreducible k-points): 3 s on 4 vCPUs (AMD EPYC).", "Together these used 9.6 vCPU-hours."]}}